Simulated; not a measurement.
{"formula": "Rb3Sb2Br9", "space_group": "P-3m1", "property": "relaxed structure and ground state", "method": {"name": "r²SCAN", "program": "VASP 6.6.1", "in_general": "The crystal is relaxed with density functional theory in VASP, a plane-wave PAW code, using r²SCAN, a meta-GGA functional, with spin. DFT starts from a learned potential's guess (PET-MAD or PET-OMat) where that lies near the starting structure, and from the starting structure too where the guess goes far. A few collinear magnetic orders are tried wherever a moment survives, and the relaxation keeps the starting symmetry unless such an order lowers it. All this is at 0 K, for perfectly ordered crystals, without zero-point energy, spin–orbit coupling, a Hubbard U or long-range dispersion forces. VASP gives the energies, forces and stresses, and our own optimiser moves the atoms and the cell, with the stress corrected for the finite cutoff."}, "values": {"volume_Å3_per_atom": 37.12, "density_g_per_cm3": 3.9, "formation_energy_eV_per_atom": -1.289, "cohesive_energy_eV_per_atom": 2.66, "band_gap_eV": 2.07, "least_direct_gap_eV": 2.07, "magnetic_order": "none"}, "structure": {"cell": {"a": 7.867, "c": 9.695}, "sites": [["Rb", "1a", 0, 0, 0], ["Rb", "2d", "1/3", "2/3", 0.3327], ["Sb", "2d", "1/3", "2/3", 0.8094], ["Br", "3e", 0.5, 0, 0], ["Br", "6i", 0.1689, 0.8311, 0.6601]], "relaxed_in": "r²SCAN", "starting_structure": "a calculated one from the Materials Project", "before_relaxation": {"space_group": "P-3m1", "cell": {"a": 7.853, "c": 9.705}, "sites": [["Rb", "1a", 0, 0, 0], ["Rb", "2d", "1/3", "2/3", 0.3326], ["Sb", "2d", "1/3", "2/3", 0.8093], ["Br", "3e", 0.5, 0, 0], ["Br", "6i", 0.1687, 0.8313, 0.6597]]}}, "notes_on_the_results": {"notes": ["Relaxed Rb₃Sb₂Br₉: space group P-3m1, 14 atoms in the primitive cell, 37.12 Å³ per atom, 3.90 g/cm³", "Neighbours: Rb1 has 12 Br (6 at 3.93 and 6 at 4.02 Å) [RbBr₁₂ cuboctahedron]. Rb2 has 12 Br (3 at 3.89, 6 at 3.93 and 3 at 3.94 Å) [RbBr₁₂ cuboctahedron]. Sb has 6 Br (3 at 2.67 and 3 at 2.93 Å) [SbBr₆ octahedron, angles 84 to 93°]. Br1 has 2 Sb at 2.93 Å (180° apart) and 4 Rb (2 at 3.93 and 2 at 3.94 Å). Br2 has 1 Sb at 2.67 Å and 4 Rb (1 at 3.89, 2 at 3.93 and 1 at 4.02 Å).", "Formation energy: −1.289 eV per atom, from bcc Rb (space group Im-3m), rhombohedral Sb (space group R-3m) and solid Br₂ (space group Cmce).", "Magnetism: no moments survive from a start with parallel spins.", "Band gap (r²SCAN): 2.07 eV, direct, at Γ."]}, "run_times": {"this_calculation": ["VASP, r²SCAN single point (14 atoms, 18 k-points, spin-polarised, light settings): 30 min on 4 vCPUs (AMD EPYC).", "The learned potential PET-OMat, finite-difference Hessian to precondition DFT's relaxation, 2 runs (14 atoms): 10 to 11 s each on 4 vCPUs (AMD EPYC).", "VASP, r²SCAN relaxation, 2 runs (14 atoms, 3 steps): 4.4 min (36 k-points) and 5.8 min (18 k-points) on 16 vCPUs (AMD EPYC).", "VASP, r²SCAN single point with band energies (14 atoms, 18 k-points, bands at 77 k-points): 11 min on 16 vCPUs (AMD EPYC).", "Together these used 7.7 vCPU-hours."]}}